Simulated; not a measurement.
{"molecule": "SbH2(iPr)", "what": "The cross section and rate for the ionisation of dihydrido(isopropyl)antimony by electrons, with its polarisability, in the gas", "formula": "C3H9Sb", "ligands": {"iPr": "isopropyl"}, "about": "Each species is calculated as one molecule in vacuum, in its lowest form found. Molecules are chosen to fill series, and some have never been made.", "series": ["The ions of MH2(iPr), in the gas", "The ions of Sb(iPr)X2, in the gas", "The ions of SbH2X, in the gas", "The ions of SbH₃₋ₙ(iPr)ₙ, in the gas"], "method": {"structure": "The lowest form found of the neutral, a singlet, from starts that the learned potential OrbMol-v2 proposed. It was relaxed in ωB97X-D3(BJ), in PySCF.", "cross_section": "The binary-encounter-Bethe (BEB) model of Kim and Rudd (Phys. Rev. A 50, 3954), a formula with no fitted constant, on the binding and kinetic energies of Hartree–Fock orbitals from PySCF 2.15.1. Those are in def2-TZVP. The level with the largest share (93%) of the orbital that ωB97X-D3(BJ)'s ion lacks is moved to ωB97M-V's vertical ionisation energy, as is any that lies above that, and the others keep Hartree–Fock's energies, which are often too deep. The rates depend strongly on those levels, so they're rougher than the peak. It's the total over all the ions that a collision gives, but leaves out excitation followed by autoionisation. Orbitals of like energies are listed together. Atoms beyond Ne have that basis uncontracted, and SBKJC core potentials, after Huo and Kim (Chem. Phys. Lett. 319, 576). Ionisation from those cores is left out.", "on_G₀W₀'s_levels": "The same sum, on ωB97X-D3(BJ)'s orbitals in that basis, with their binding energies from PySCF's G₀W₀ (density-fitted, by analytic continuation), and with no level moved. Each estimates a band of the photoelectron spectrum, without spin–orbit coupling, though beyond about 20 eV a real band often breaks up into satellites. Levels that DFT puts deeper than 40 eV only keep DFT's energies, and are marked so. A level's make-up is Löwdin's, in the free atoms' orbitals.", "dipole_and_polarisability": "ωB97M-V without its VV10 term, in PySCF, with all electrons in x2c-TZVPPall and diffuse functions. The polarisability is the electronic part alone, from the dipole in small static fields."}, "checks_against_measurements": ["On 13 measured peak cross sections of main-group molecules (etchants, CO2 and halides of Si, Ga, Ge and Sn), BEB on Hartree–Fock's levels is off by a mean of 1.54 Å² (20.6%), and it misses the limits that were set beforehand (20% in values, 50% in their differences, and 85% of those with the right sign). Its mean signed error is -9.8%, and its largest is 3.71 Å². Its differences between related molecules are 38% off, and 10 of the 11 that are clearly not zero have the right sign. On those 13, BEB on G₀W₀'s levels is off by 22.7%, and misses the limits too. On 7 more (alcohols, oxides of nitrogen and C2H2), which are too few to judge, the two are off by 12.5% and 20.6%, or 16.1% and 19.5% with a rough value for SiMe4.", "The rates, and the cross sections away from the peak, aren't checked.", "On 240 measured photoelectron bands up to 20 eV, of 50 small closed-shell molecules with no metal (matched in order), G₀W₀ is off by a mean of 0.24 eV (1.6%) and at most 1.0 eV, which passes the limit of 3% that was set beforehand. On 58 measured first bands of closed shells, many with heavy atoms, G₀W₀ is off by a mean of 0.15 eV (1.3%) and at most 0.5 eV, which passes the limit of 3% that was set beforehand. Radicals' aren't checked.", "On 16 measured polarisabilities (of hydrides, halides, three metallocenes and OsO4), ωB97M-V is off by a mean of 0.31 Å³ (3.6%), which passes the limit of 6% that was set beforehand, as do its trends. It had no case like this one, so this counts as unchecked."], "vertical_ionisation_energy_eV": {"ωB97M-V": 8.81, "PBE0-D3(BJ)": 8.71, "r²SCAN-D4": 8.66, "B2GP-PLYP-D3(BJ)": 8.78, "CCSD(T)": 8.84}, "Hartree–Fock_orbitals_[binding_eV,kinetic_eV,electrons]": [[9.0, 15.5, 2, "moved to the ionisation energy"], [11.0, 21.1, 2], [12.3, 14.6, 2], [13.2, 31.0, 4], [14.6, 26.7, 2], [15.3, 27.5, 2], [15.9, 22.9, 2], [16.8, 24.9, 2], [19.5, 15.5, 2], [21.9, 27.9, 2], [25.4, 34.9, 2], [28.8, 33.8, 2], [305.5, 435.9, 6]], "BEB_cross_section_Å²": {"10 eV": 0.32, "12 eV": 0.982, "15 eV": 2.58, "20 eV": 5.75, "30 eV": 10.1, "50 eV": 13.2, "70 eV": 13.6, "100 eV": 12.8, "200 eV": 9.76, "500 eV": 5.54, "1000 eV": 3.31}, "its_peak": {"eV": 66, "Å²": 13.6}, "BEB_rate_coefficient_for_Maxwellian_electrons_m³_per_s": {"kT = 2 eV": {"value": 5.3e-16, "with_the_methods'_highest_and_lowest_ionisation_energies": [5.2e-16, 5.6e-16]}, "kT = 3 eV": {"value": 3.7e-15, "with_the_methods'_highest_and_lowest_ionisation_energies": [3.6e-15, 3.9e-15]}, "kT = 5 eV": {"value": 2.2e-14, "with_the_methods'_highest_and_lowest_ionisation_energies": [2.1e-14, 2.2e-14]}, "kT = 10 eV": {"value": 1e-13, "with_the_methods'_highest_and_lowest_ionisation_energies": [1e-13, 1.1e-13]}}, "on_G₀W₀'s_levels": {"G₀W₀_levels_[binding_eV,kinetic_eV,electrons,make-up]": [[9.0, 16.9, 2, "60% Sb 5p"], [10.6, 21.2, 2, "32% C 2p, 31% H 1s"], [11.8, 16.4, 2, "58% H 1s, 32% Sb 5p"], [12.4, 30.8, 4, "62% C 2p, 32% H 1s"], [13.8, 27.2, 2, "59% C 2p, 38% H 1s"], [14.3, 28.0, 2, "68% C 2p, 26% H 1s"], [14.9, 23.4, 2, "56% C 2p, 32% H 1s"], [15.6, 25.3, 2, "66% C 2p, 26% H 1s"], [17.8, 20.2, 2, "31% H 1s, 29% Sb 5s"], [19.5, 24.1, 2, "27% H 1s, 24% Sb 5s"], [22.4, 35.8, 2, "49% C 2s, 34% H 1s"], [24.9, 34.3, 2, "63% C 2s, 23% H 1s"], [279.6, 435.5, 6, "99% C 1s", "DFT's"]], "BEB_cross_section_Å²": {"10 eV": 0.252, "12 eV": 0.974, "15 eV": 2.89, "20 eV": 6.48, "30 eV": 11.2, "50 eV": 14.5, "70 eV": 14.8, "100 eV": 13.9, "200 eV": 10.5, "500 eV": 5.94, "1000 eV": 3.55}, "its_peak": {"eV": 64, "Å²": 14.8}, "BEB_rate_coefficient_for_Maxwellian_electrons_m³_per_s": {"kT = 2 eV": 5.4e-16, "kT = 3 eV": 4e-15, "kT = 5 eV": 2.4e-14, "kT = 10 eV": 1.1e-13}, "agreement": "Its first level, at 8.97 eV, is 2% above ωB97M-V's vertical ionisation energy without its spin–orbit shift. Its peak is 9% above that on Hartree–Fock's levels, and its rate at kT = 3 eV is 8% above theirs."}, "in_ωB97M-V": {"dipole_moment_D": 0.96, "mean_polarisability_Å³": 12.5}, "atoms_in_ωB97X-D3(BJ)_Å": "Sb 0.000 0.000 0.000; H 1.333 -0.039 -1.065; H 0.783 -1.027 1.115; C -1.639 -1.030 -2.320; C -1.045 -1.587 -1.024; C -0.169 -2.813 -1.274; H -2.302 -0.170 -2.136; H -2.229 -1.800 -2.847; H -0.844 -0.699 -3.010; H -1.869 -1.862 -0.344; H 0.231 -3.228 -0.336; H -0.744 -3.609 -1.781; H 0.689 -2.559 -1.918", "run_times": ["ωB97X-D3(BJ) relaxations of a neutral species, with its vibrations, and its single points in four functionals and with spin–orbit coupling, and its ions at that structure, its Hartree–Fock orbitals and its dipole in small fields, in PySCF (13 atoms): 501 s on 4 vCPUs (AMD EPYC).", "ωB97X-D3(BJ) single points of a neutral and its cation, with the neutral's Hartree–Fock orbitals and G0W0 levels, in PySCF (13 atoms): 46 s on 4 vCPUs (AMD EPYC)."]}